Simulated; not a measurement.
{"formula": "Ca5Pt2Sb", "space_group": "I4/mcm", "property": "plasma frequency and Fermi velocity", "method": {"name": "r²SCAN", "program": "The DFT code and BoltzTraP2 26.3.1", "known_error": "In our tests on 28 metals, its plasma frequencies missed the measured ones by 13% in the median and were mostly too high, most of all in the magnets Fe and FeSn, at 1.7 and 2.6 times the measured."}, "notes": ["BoltzTraP2 interpolated the bands from 330 irreducible k-points. The sums over the Fermi surface are at 300 K, without spin–orbit coupling. The plasma frequency is Drude's, unscreened. All electrons are taken to have one mean free path λ, which isn't calculated. Correlations that make electrons heavier are left out."], "values": {"plasma_frequency_eV": 2.25, "rms_fermi_velocity_1e5_m_per_s": 3.09, "resistivity_times_mean_free_path_1e-16_ohm_m2": 32.3, "lowest_plasma_frequency_eV": 1.76, "highest_plasma_frequency_eV": 2.46, "resistivity_times_mean_free_path_along_best_axis_1e-16_ohm_m2": 27.9, "resistivity_times_mean_free_path_along_worst_axis_1e-16_ohm_m2": 47.0}, "structure": {"cell": {"a": 7.78, "c": 14.546}, "sites": [["Ca", "4c", 0, 0, 0], ["Ca", "16l", 0.1716, 0.6716, 0.134], ["Pt", "8h", 0.3764, 0.8764, 0], ["Sb", "4a", 0, 0, 0.25]], "relaxed_in": "r²SCAN", "starting_structure": "a calculated one, made by putting other elements into a structure from the Materials Project or the Crystallography Open Database and relaxing it with the learned potential PET-OMat"}, "ground_state": {"method": "r²SCAN", "program": "dft", "energy_above_hull_meV_per_atom": 12, "magnetic_order": "none"}, "notes_on_the_results": {"notes": ["The plasma frequency is 2.46 eV in the ab plane and 1.76 along c, with a root mean square of 2.25. On their own k-mesh, these sums have 0.56 states per eV and atom at the Fermi level.", "The resistivity times λ is 27.9 × 10⁻¹⁶ Ω m² in the ab plane and 47.0 along c, with a harmonic mean of 32.3."]}, "run_times": {"this_property": ["r²SCAN single point with band energies, 7 runs (16 atoms, 5×5×5 k-mesh): from 10 s (bands at 27 k-points) to 37 s (bands at 320 k-points) on 16 vCPUs (AMD EPYC), summing to 3.0 min.", "BoltzTraP2, band interpolation and Boltzmann transport, 4 runs (16 atoms): from 3 s (7 bands, 27 irreducible k-points) to 4 s (7 bands, 330 irreducible k-points) on 4 vCPUs (AMD EPYC), summing to 13 s.", "Together these used 49 vCPU-minutes."]}}